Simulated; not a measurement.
{"formula": "RbGdMnTe3", "space_group": "Cmcm", "property": "orbital make-up of the electronic states", "method": {"name": "r²SCAN+rVV10, with Löwdin's projections of the states", "program": "our DFT code", "known_error": "In our tests on 61 crystals, our DFT code and VASP agreed within 0.05 eV on a centre and 1 point on a share nine times in ten, but another choice of orbitals often changes a share by 10 to 60% of itself, and typically moves a centre by 0.1 eV, or by 0.3 for an early metal's d and 0.7 for a metal's p."}, "notes": ["Our DFT code projects the states on free atoms' orbitals, made orthogonal by Löwdin's method, and our own script averages over energy, so counts and shares are approximate.", "A shell's centre is the mean energy of the middle 80% of its filled states, over all its element's atoms, and its marks are the means around their 10% and 90% points. Its count includes its share of the bonds, so a formally empty shell has one too.", "r²SCAN puts Gd's filled 4f states about 3 eV too high, and its empty ones too low.", "Energies are from the valence-band top, and states are counted down to −12 eV, or −17 for Rb 4p, Gd 5d, Te 5s and Te 5p. A shell may have gaps between its marks, so its centre is a mean and needn't be a level. Weight in a distant band can pull a mark far out, and the centre too.", "The shares of the highest filled and the lowest empty state are means over any states that are degenerate with them. Those within 0.3 eV can differ, since a flatter band nearby can outweigh that state.", "The rest of the states lies in shells that aren't named, such as most elements' outer s, or in no orbital, as between the atoms. Most metals' empty p shells aren't projected on, so their neighbours' counts and shares take in part of that weight.", "The d shell of Gd is wide enough to take in part of the neighbours' states, so its weight in the filled states can be too high.", "These states are calculated without spin–orbit coupling, which would split Gd 4f, Rb 4p and Te 5p.", "The remaining notes are on the crystal's structure and ground state.", "Without a U, the gap in r²SCAN+rVV10 of a compound with moments on an open d shell can be several times too narrow.", "With spin–orbit coupling a gap in r²SCAN+rVV10 is usually too narrow, so it needn't be nearer the real one than the gap without.", "r²SCAN+rVV10 can choose the wrong magnetic order, or give one to a crystal that really has none."], "caution": "The crystal's structure or ground state is in some doubt; see the notes after the results.", "values": {"filled_shells": {"Rb 4p": {"electrons_per_atom": 6.0, "centre_eV": -10.94, "lower_mark_eV": -11.2, "upper_mark_eV": -10.5}, "Gd 5d": {"electrons_per_atom": 1.9, "centre_eV": null, "lower_mark_eV": null, "upper_mark_eV": -0.8}, "Gd 4f": {"electrons_per_atom": 7.1, "centre_eV": -4.99, "lower_mark_eV": -5.0, "upper_mark_eV": -5.0}, "Mn 3d": {"electrons_per_atom": 5.4, "centre_eV": -2.85, "lower_mark_eV": -3.5, "upper_mark_eV": -0.9}, "Te 5s": {"electrons_per_atom": 1.8, "centre_eV": -10.2, "lower_mark_eV": -11.0, "upper_mark_eV": -8.8}, "Te 5p": {"electrons_per_atom": 4.8, "centre_eV": -1.72, "lower_mark_eV": -3.3, "upper_mark_eV": -0.4}}, "shares_within_0.3_eV_of_the_valence_band_top_percent": {"Te 5p": 79, "Mn 3d": 12, "Gd 5d": 3, "Gd 4f": 2, "the rest": 3}, "shares_within_0.3_eV_of_the_conduction_band_bottom_percent": {"Gd 4f": 42, "Mn 3d": 26, "Gd 5d": 22, "Te 5p": 4, "the rest": 6}, "shares_of_the_highest_filled_state_percent": {"Te 5p": 78, "Mn 3d": 14, "Gd 4f": 4, "Gd 5d": 2, "the rest": 2}, "shares_of_the_lowest_empty_state_percent": {"Gd 5d": 39, "Mn 3d": 37, "Gd 4f": 14, "Te 5p": 3, "the rest": 6}}, "structure": {"cell": {"a": 4.448, "b": 15.92, "c": 11.76}, "sites": [["Rb", "4c", 0, 0.2538, 0.25], ["Gd", "4a", 0, 0, 0], ["Mn", "4c", 0, 0.5383, 0.25], ["Te", "4c", 0, 0.9356, 0.25], ["Te", "8f", 0, 0.37, 0.5578]], "relaxed_in": "r²SCAN+rVV10", "starting_structure": "a calculated one from the Open Quantum Materials Database"}, "ground_state": {"method": "r²SCAN+rVV10", "program": "our DFT code", "energy_above_hull_meV_per_atom": 0, "magnetic_order": "antiferromagnetic"}, "notes_on_the_results": {"notes": ["Part of Gd 5d lies far down, among the s bands, which pull its lower mark down to −8.9 eV, and can pull its centre too, which comes out at −2.49 eV, so neither is given as a value.", "The highest energy at which Rb 4p holds most of the states is −10.72 eV, with no empty range between that and the next filled states.", "The remaining notes are on the crystal's structure and ground state.", "In its magnetic order, a distortion shifts atoms by up to 0.02 Å, which is averaged out in the structure that is given.", "The ground state's band edges weren't searched for again with spin–orbit coupling, so its gap with that may be too wide."]}, "run_times": {"this_property": ["Our DFT code, r²SCAN+rVV10 single point with density of states (24 atoms, 36 k-points, 245-point k-mesh for the density of states, spin-polarised): 17 min on 16 vCPUs (Intel Xeon)."]}}